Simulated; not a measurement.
{"formula": "BaFeTeO6", "space_group": "P312", "property": "effective masses", "method": {"name": "r²SCAN+U without spin–orbit coupling or phonons, as the bare bands' conductivity masses, averaged over each edge's carriers at 300 K", "program": "The DFT code and BoltzTraP2 26.3.1"}, "notes": ["A carrier's mass is the harmonic mean over directions.", "The distance to the next band is the least at one k-point, among the states within 0.1 eV of the edge.", "The masses are averaged over magnetic domains.", "A density-of-states mass is that of one band with both spins which would hold as many carriers.", "The moments are held in their order, which a real crystal may have lost at 300 K. Another order, even of nearly the same energy, can halve or double a heavy mass.", "These masses can depend strongly on the U, and with the same U two codes differed by a quarter in one of our tests. Real carriers in such a crystal may hop as small polarons, which are left out.", "The remaining notes are on the crystal's structure and ground state.", "In our tests on oxides, the gap in r²SCAN with a U missed measured ones by 0.5 eV on average, and was about as often too wide as too narrow.", "r²SCAN+U can choose the wrong magnetic order, or give one to a crystal that really has none."], "caution": "Some of these results are doubtful; see the notes after them.", "structure": {"cell": {"a": 5.182, "c": 5.787}, "sites": [["Ba", "1a", 0, 0, 0], ["Fe", "1d", "1/3", "2/3", 0.5], ["Te", "1f", "2/3", "1/3", 0.5], ["O", "6l", -0.0037, 0.3862, 0.6893]], "relaxed_in": "r²SCAN+U (U = 2.5 eV on Fe)", "starting_structure": "a calculated one from the Alexandria database"}, "values": {"electron_mass_mₑ": 2.0, "electron_masses_by_direction_mₑ": {"in the ab plane": 1.6, "along c": 5.0}, "electron_density_of_states_mass_mₑ": 1.6, "effective_density_of_conduction_states_at_300_K_per_cm3": 5.1e+19, "conduction_bottom_at": "L", "distance_to_the_next_conduction_band_of_its_spin_eV": 3.85, "distance_to_the_conduction_bottom_of_the_other_spin_eV": 1.29, "hole_mass_mₑ": 5.1, "hole_masses_by_direction_mₑ": {"in the ab plane": 5.1, "along c": 5.1}, "hole_density_of_states_mass_mₑ": 3.6, "effective_density_of_valence_states_at_300_K_per_cm3": 1.7e+20, "valence_top_at": "Γ", "distance_to_the_next_valence_band_of_its_spin_eV": 0.96, "distance_to_the_valence_top_of_the_other_spin_eV": 0.93}, "ground_state": {"method": "r²SCAN+U", "program": "dft", "energy_above_hull_meV_per_atom": 13, "magnetic_order": "ferromagnetic", "kind_of_order_is_decided_in_this_method": false}, "notes_on_the_results": {"notes": ["The gap of these bands, 0.41 eV, is well under HSE06's, 1.51, but HSE06 can overstate the gaps of such compounds, so either may be the nearer.", "The real crystal may be a metal, without these band edges.", "The remaining notes are on the crystal's structure and ground state.", "The magnetic order is undecided, since the lowest states are too close to rank with confidence.", "A distortion to a lower symmetry strains the crystal by up to 2.6% and shifts atoms by up to 0.08 Å, which is averaged out in the structure that is given."], "on_the_method": {"known_error": "We have no test on magnets or on bands as narrow as its holes', whose masses depend strongly on the functional and the U, and whose real carriers often hop as small polarons."}}, "run_times": {"this_property": ["r²SCAN+U single point with band energies, 5 runs (9 atoms, 300 k-points, spin-polarised): from 22 s (bands at 137 k-points) to 50 s (bands at 320 k-points) on 16 vCPUs (AMD EPYC), summing to 3.0 min.", "BoltzTraP2, band interpolation and Boltzmann transport (9 atoms, 2 bands, 508 irreducible k-points): 6 s on 4 vCPUs (Intel Xeon).", "Together these used 49 vCPU-minutes."]}}